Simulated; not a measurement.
{"formula": "MnNiRh2", "space_group": "P4/mmm", "property": "orbital make-up of the electronic states", "method": {"name": "r²SCAN, with Löwdin's projections of the states", "program": "our DFT code", "known_error": "In our tests on 61 crystals, our DFT code and VASP agreed within 0.05 eV on a centre and 1 point on a share nine times in ten, but another choice of orbitals often changes a share by 10 to 60% of itself, and typically moves a centre by 0.1 eV, or by 0.3 for an early metal's d and 0.7 for a metal's p."}, "notes": ["Our DFT code projects the states on free atoms' orbitals, made orthogonal by Löwdin's method, and our own script averages over energy, so counts and shares are approximate.", "A shell's centre is the mean energy of the middle 80% of its filled states, over all its element's atoms, and its marks are the means around their 10% and 90% points. Its count includes its share of the bonds, so a formally empty shell has one too.", "Energies are from the Fermi level, and states are counted down to −12 eV. A shell may have gaps between its marks, so its centre is a mean and needn't be a level. Weight in a distant band can pull a mark far out, and the centre too.", "Densities of states are of both spins, and are converged to about 5%, except beside narrow peaks and in dips. Those at the Fermi level are averaged over about 0.1 eV, so beside a steep edge they take in its tail.", "The rest of the states lies in shells that aren't named, such as most elements' outer s, or in no orbital, as between the atoms. Most metals' empty p shells aren't projected on, so their neighbours' counts and shares take in part of that weight.", "The remaining notes are on the crystal's structure and ground state.", "r²SCAN can give a metal moments that are too large, or that the real one lacks, and can choose the wrong order."], "caution": "The crystal's structure or ground state is in some doubt; see the notes after the results.", "values": {"filled_shells": {"Mn 3d": {"electrons_per_atom": 5.5, "centre_eV": -2.78, "lower_mark_eV": -4.8, "upper_mark_eV": -0.7}, "Ni 3d": {"electrons_per_atom": 8.8, "centre_eV": -1.88, "lower_mark_eV": -3.9, "upper_mark_eV": -0.6}, "Rh 4d": {"electrons_per_atom": 8.3, "centre_eV": -2.85, "lower_mark_eV": -5.0, "upper_mark_eV": -0.6}}, "states_at_the_fermi_level_per_eV_per_atom": 0.9, "mean_states_per_eV_per_atom_in_ranges_from_the_fermi_level": {"−1.5 to 0 eV": 1.66, "−0.3 to 0 eV": 1.03, "0 to 0.3 eV": 1.04, "0 to 1.5 eV": 0.63}, "shares_at_the_fermi_level_percent": {"Rh 4d": 54, "Ni 3d": 25, "Mn 3d": 11, "the rest": 10}, "states_at_the_fermi_level_per_eV_per_atom_of_its_element": {"Mn 3d": 0.38, "Ni 3d": 0.91, "Rh 4d": 0.97}}, "structure": {"cell": {"a": 3.807, "c": 3.559}, "sites": [["Mn", "1a", 0, 0, 0], ["Ni", "1c", 0.5, 0.5, 0], ["Rh", "2e", 0, 0.5, 0.5]], "relaxed_in": "r²SCAN", "starting_structure": "a calculated one from the Alexandria database"}, "ground_state": {"method": "r²SCAN", "program": "our DFT code", "energy_above_hull_meV_per_atom": 41, "magnetic_order": "antiferromagnetic"}, "notes_on_the_results": {"notes": ["Within 1.5 eV of the Fermi level the density of states, per eV and atom and averaged over about 0.1 eV, is highest (2.23) at −1.10 eV. Within 1.5 eV of the Fermi level it is lowest (0.22) at the upper end of that range.", "The remaining notes are on the crystal's structure and ground state.", "In its magnetic order, a distortion strains the crystal by up to 0.3%, which is averaged out in the structure that is given."]}, "run_times": {"this_property": ["Our DFT code, r²SCAN single point with density of states (8 atoms, 450 k-points, 2,754-point k-mesh for the density of states, spin-polarised): 38 s on 16 vCPUs (AMD EPYC)."]}}